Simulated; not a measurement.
{"material": "amorphous Al₆₆Si₃₄ oxide", "nominal_atomic_percent": {"Al": 24.72, "O": 62.55, "Si": 12.73}, "how_its_cells_were_made": "The learned potential PET-MAD-S 1.6 cooled 6 melts of about 98 atoms (starting temperature 3600 to 4100 K) at 80 to 91 K/ps, with its pressure corrected to DFT's, to 45% of their starting temperature, and then to 300 K in a few ps. VASP, in r²SCAN+rVV10 without spin, then relaxed each glass's atoms and volume at 0 K. Springs kept the hot anions from pairing. So fast a quench leaves more disorder than a real glass has, and the composition may really crystallise or unmix.", "cells": 6, "density": {"method": "The volume that VASP's r²SCAN+rVV10 gave after the learned potential's quench.", "known_error": "It was 4% from the measured density (root mean square) in 45 oxide glasses and dense films.", "g_per_cm3": 2.89}, "thermal_conductivity": {"method": "Calculated by the harmonic theory of Allen and Feldman, in r²SCAN+rVV10 without spin, by our plane-wave PAW DFT code. That relaxed each cell's atoms again at its volume, to 0.003 eV/Å, and found its force constants by perturbation theory, at 500 eV and Γ. They were interpolated to 4×4×4 wavevectors, with the long-ranged forces of the Born charges. A mode's diffusivity sums its couplings to the others by the heat flux, and we gave that sum's delta function a Gaussian's standard deviation of 1.5 to 1.6 meV, which is four spacings of the lower half of the modes. The modes have Bose–Einstein statistics, and the structure is frozen at every temperature. Anharmonicity, the long free paths of sound waves, any electrons' heat and a film's interfaces are left out.", "known_error": "It usually reads low, and it failed its check on films. For about 55 bulk oxide glasses at room temperature, it gave a median 0.8 of the measured value, and 0.65 to 1.1 for eight in ten. About a quarter of those were measured as diffusivities, which we multiplied by our own heat capacities. For 19 oxide and nitride films the median was 0.8 too, but that range was 0.5 to 1.6, and it predicted the changes between one laboratory's films no better than assuming none. In–Zn and In–Ga–Zn oxides read 0.45 to 0.75, and no oxide of Hf or Zr could be checked. Other temperatures are nearly unchecked, and the cold values can be much lower still, as Si₃N₄'s was at 100 K.", "numerical_tests": "In tests on three to fourteen oxide cells each, other k-points, a higher cutoff or HSE06 moved the value at 300 K by under 2%. Twice the atoms moved Al₂O₃'s by 2%, and SiO₂'s by −1 ± 8%. VASP's force constants, with our own sum, agreed within 3% in two cells.", "at_300_k_w_per_m_k": 1.2, "its_standard_error_over_the_cells": 0.02, "by_cell_at_300_k_w_per_m_k": {"1": 1.19, "2": 1.25, "3": 1.24, "4": 1.2, "5": 1.2, "6": 1.13}, "thermal_diffusivity_at_300_k_mm2_per_s": 0.541, "by_temperature_w_per_m_k": {"100 K": 0.495, "150 K": 0.754, "200 K": 0.948, "250 K": 1.09, "300 K": 1.2, "400 K": 1.34, "500 K": 1.42, "600 K": 1.48}}, "minimum_thermal_conductivity": {"method": "Cahill and Pohl's formula, for comparison, with the speeds of sound from Voigt's averages of VASP's r²SCAN+rVV10 elastic constants. For those a learned potential proposed how the ions follow a strain.", "known_error": "For about 75 oxides and nitrides, the value at 300 K was a median 1.0 times the measured one, and 0.7 to 1.6 for eight in ten. Such cells' Young's moduli average about a fifth under the measured ones, so the speeds are probably a tenth low.", "longitudinal_and_transverse_speeds_km_per_s": [7.38, 4.14], "at_300_k_w_per_m_k": 1.3, "at_high_temperature_w_per_m_k": 1.7}, "thermodynamics": {"method": "Our harmonic sums over the same r²SCAN+rVV10 modes of our DFT code, at constant volume.", "known_error": "They weren't checked against measurements. They leave out anharmonicity, expansion, the glass transition and the configurational entropy.", "heat_capacity_j_per_g_k": {"100 K": 0.237, "150 K": 0.404, "200 K": 0.549, "250 K": 0.67, "300 K": 0.768, "400 K": 0.909, "500 K": 0.999, "600 K": 1.06}, "vibrational_entropy_at_300_k_j_per_k_and_mole_of_atoms": 13.3, "zero_point_energy_mev_per_atom": 96.2}, "vibrations": {"method": "Our sums over the same harmonic r²SCAN+rVV10 modes and Allen–Feldman diffusivities of our DFT code, with the cells pooled. A participation ratio is 1 where all atoms share a mode's energy equally.", "known_error": "They weren't checked against measurements. In four cells of various glasses, VASP's wavenumbers agreed within about 5 cm⁻¹ (root mean square). So small a cell describes the lowest band poorly, and overstates a localised mode's participation ratio.", "columns": ["per cent of the modes", "their mean diffusivity in mm²/s", "per cent of the conductivity at 300 K", "their mean participation ratio at Γ", "per cent of the infrared intensity at Γ, by the Born charges of every cell"], "by_wavenumber_per_cm": {"0 to 100": [3.0, 1.164, 10.3, 0.38, 0.3], "100 to 200": [11.4, 0.724, 23.4, 0.48, 1.4], "200 to 300": [13.9, 0.623, 22.9, 0.48, 3.3], "300 to 400": [13.9, 0.523, 17.2, 0.48, 8.0], "400 to 500": [11.5, 0.445, 10.5, 0.47, 10.1], "500 to 600": [9.8, 0.392, 6.6, 0.39, 10.1], "600 to 700": [9.1, 0.341, 4.4, 0.37, 12.6], "700 to 800": [8.4, 0.269, 2.5, 0.3, 13.3], "800 to 900": [5.9, 0.233, 1.2, 0.19, 13.3], "900 to 1000": [4.2, 0.138, 0.4, 0.11, 6.5], "1000 to 1100": [5.1, 0.154, 0.4, 0.1, 11.3], "1100 to 1200": [3.3, 0.225, 0.3, 0.08, 8.9], "1200 to 1300": [0.5, 0.103, 0.0, 0.04, 1.0]}}, "dielectric_response": {"method": "Perturbation theory in r²SCAN+rVV10 by our DFT code, on a shifted 2×2×2 mesh, with the ions' part from the harmonic modes at Γ. One soft mode can dominate that part in a cell, so these are medians over every cell.", "known_error": "These weren't themselves checked against measurements. In 356 oxide cells both constants were a median 2% above those of a method in VASP, whose static constant erred by about 25% against measured oxides. That one was 1.6 to 1.8 times too high for five of nine films with much La or Zr, and only 0.4 to 0.6 of the four highest measured constants, those of Nb₂O₅, SrTa₂O₆, LaLuO₃ and a bismuth borate.", "electronic_dielectric_constant": 2.6, "static_dielectric_constant": 6.78, "mean_born_charges_e": {"Al": 2.77, "O": -1.74, "Si": 3.17}}, "run_times": ["r²SCAN+rVV10 relaxation, perturbation theory with a field and Allen–Feldman sums in our DFT code, 6 runs (96 to 104 atoms): 269 to 394 s each on 16 vCPUs (AMD EPYC)."]}